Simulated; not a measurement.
{"series": "A molecule breaks one of a surface atom's bonds (the etchant: X₂; the proton's relay: none; the surface: Ge(110), with one H on each top Ge atom; the site: 1; the bond: to *GeH (a chain bond); the atom's end groups: X; the atom's bonds to the solid: 3)", "what_changes": "the halogen X", "about": "These values are gathered from the members' own records, and the series may have further members that aren't given here. A pair of members is compared in the methods that have both. The methods disagree on it if two put it in opposite orders, each by more than any stated margin, and it's otherwise too close to tell if one is within that margin. Signs are counted likewise. A percentage is null where the mean size is within the margin. Agreement between methods doesn't show that they're right.", "quantities": [{"quantity": "the reaction energy, in eV", "methods_and_checks": [{"for": ["F"], "about": "Plane-wave PAW DFT on slabs in VASP 6.6.1, with no zero-point terms. A learned potential proposed the structures, r²SCAN+rVV10 converged them, and any other method is a single point on those. Where 17 saddles from the same search were set against experiments, mostly for small molecules on silicon and metals, r²SCAN+rVV10's energy from the gas was off by 0.38 eV on average (70% of their mean size), and too low in 16. Against seven measured activation energies of eliminations from silanes, halodisilanes and germanes in the gas, r²SCAN+rVV10 with zero-point terms was off by 0.18 eV on average (8%), and missed our mark on the changes between like reactions (0.28 eV off, or about 100% of their mean size). On those molecules ωB97M-V (7%) and CCSD(T) (5%) met our marks. The highest step of one atom's removal didn't predict the measured activation energies of eight whole etches of Si and SiO₂, and missed our mark. Three of those, all by halogens or their atoms, had a stage for which no path to a stable product was found, and the other five were off by 0.8 eV on average (about 80%). These checks, and any counts of repeated searches, are from calculations in our DFT code, another code. The quickest 26 of 28 steps that were searched afresh in both codes had the same sort of outcome, though in one a search found only a part of the path. Their r²SCAN+rVV10 barriers and other energies differed by a mean 0.018 eV (under 2%), and by at most 0.05 eV but for two reaction energies (0.13 and 0.28 eV), whose searches probably found different products. The other 2 weren't compared. RPBE has no dispersion term, so can put a state that dispersion binds, as it does a large adsorbed molecule, far too high. The methods' agreement is therefore also counted without it. A value “on a cluster” is a hybrid's on the slab, corrected to the named method on a cluster that is cut from it, and so isn't independent of that hybrid's."}, {"for": ["Cl"], "about": "Plane-wave PAW DFT on slabs in VASP 6.6.1, with no zero-point terms. A learned potential proposed the structures, r²SCAN+rVV10 converged them, and any other method is a single point on those. Where 17 saddles from the same search were set against experiments, mostly for small molecules on silicon and metals, r²SCAN+rVV10's energy from the gas was off by 0.38 eV on average (70% of their mean size), and too low in 16. Against seven measured activation energies of eliminations from silanes, halodisilanes and germanes in the gas, r²SCAN+rVV10 with zero-point terms was off by 0.18 eV on average (8%), and missed our mark on the changes between like reactions (0.28 eV off, or about 100% of their mean size). On those molecules ωB97M-V (7%) and CCSD(T) (5%) met our marks. The highest step of one atom's removal didn't predict the measured activation energies of eight whole etches of Si and SiO₂, and missed our mark. Three of those, all by halogens or their atoms, had a stage for which no path to a stable product was found, and the other five were off by 0.8 eV on average (about 80%). These checks, and any counts of repeated searches, are from calculations in our DFT code, another code. The quickest 26 of 28 steps that were searched afresh in both codes had the same sort of outcome, though in one a search found only a part of the path. Their r²SCAN+rVV10 barriers and other energies differed by a mean 0.018 eV (under 2%), and by at most 0.05 eV but for two reaction energies (0.13 and 0.28 eV), whose searches probably found different products. The other 2 weren't compared. RPBE has no dispersion term, so can put a state that dispersion binds, as it does a large adsorbed molecule, far too high. The methods' agreement is therefore also counted without it."}], "members": [{"member": "F", "note": "Its own record lists a doubt. A search for the etchant's first reaction there has a record of its own.", "r²SCAN+rVV10": -5.72, "HSE06-D3(BJ)": -5.45, "rev-vdW-DF2": -5.38, "RPBE": -4.7, "ωB97M-V on a cluster": -5.73}, {"member": "Cl", "note": "Its own record lists a doubt. A search for the etchant's first reaction there has a record of its own. It's to the lowest product found. ", "r²SCAN+rVV10": -1.55, "HSE06-D3(BJ)": -1.52, "rev-vdW-DF2": -1.36, "RPBE": -0.47}], "agreement": {"margin": 0.03, "all methods but RPBE and ωB97M-V on a cluster": {"on_each_member's_sign": {"agree": 2, "disagree": 0}, "on_each_pair's_order": {"agree": 1, "disagree": 0}}, "all methods": {"on_each_member's_sign": {"agree": 2, "disagree": 0}, "on_each_pair's_order": {"agree": 1, "disagree": 0}}, "HSE06-D3(BJ) against r²SCAN+rVV10": {"on_each_member's_sign": {"agree": 2, "disagree": 0}, "on_each_pair's_order": {"agree": 1, "disagree": 0}, "mean_difference": 0.15, "mean_absolute_difference_as_percent_of_the_mean_size": 4.1, "mean_absolute_difference_in_changes_between_members_as_percent_of_their_mean_size": 5.8}, "rev-vdW-DF2 against r²SCAN+rVV10": {"on_each_member's_sign": {"agree": 2, "disagree": 0}, "on_each_pair's_order": {"agree": 1, "disagree": 0}, "mean_difference": 0.265, "mean_absolute_difference_as_percent_of_the_mean_size": 7.3, "mean_absolute_difference_in_changes_between_members_as_percent_of_their_mean_size": 3.6}, "RPBE against r²SCAN+rVV10": {"on_each_member's_sign": {"agree": 2, "disagree": 0}, "on_each_pair's_order": {"agree": 1, "disagree": 0}, "mean_difference": 1.05, "mean_absolute_difference_as_percent_of_the_mean_size": 28.9, "mean_absolute_difference_in_changes_between_members_as_percent_of_their_mean_size": 1.4}}}]}